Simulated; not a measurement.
{"material": "amorphous P₀.₈Ti₀.₂O₂.₄ on Si", "family": "amorphous insulators on silicon, germanium and other cubic channels", "design": {"channel": "Si", "host": "P", "guest": "Ti", "share": 0.2, "nitrogen": 0}, "what": "one periodic stack of amorphous P₀.₈Ti₀.₂O₂.₄ and Si(001), with two interfaces", "formula": "Ti7O100P28Si88", "method": "A stack is periodic, with two abrupt interfaces on Si(001), and has no native oxide, interlayer, hydrogen or fixed charge. The insulator has just enough extra anions to take the electrons of the faces' cut bonds. The insulator was melted and quenched between the faces by the learned potential PET-MAD, with every mass set to 25 u, under restraints that keep the channel whole, its back bonds free of anions, the anions apart and the film unpolarised. Then r²SCAN relaxed it for up to about eight steps at one k-point, with the channel's inner planes held, and lined up the two sides by the potentials at their atoms. The insulator's edges are medians over 6 cells of the glass alone, which PET-MAD quenched and r²SCAN relaxed. They are from PBE0 with 1/ε∞ of exact exchange, in one snapshot of PET-MAD's zero-point and 300 K vibrations. The channel's edges are HSE06's at r²SCAN's lattice, with the valence edge raised as spin–orbit coupling raises r²SCAN's. The code is our DFT code, but for the channel's lattice and spin–orbit shift and the glass's ε∞, which are VASP's.", "check_against_measurements": {"summary": "This method failed its check, against internal photoemission from one group on 12 channels and photoemission from seven groups on silicon. Between channels, a change in the insulator's conduction edge over the channel's valence edge was 0.68 eV off (root mean square), where 0.5 was allowed and predicting no change gives 0.70. A change of insulator was 0.69 eV off for electrons, against 0.64, and 0.87 for holes, against 0.92. Without silica, both were about twice as far off as predicting no change. Against internal photoemission, the conduction edges of insulators other than silica lay 0.5 eV too low on silicon, on average, and 0.5 eV too high on germanium. Barriers for holes were 0.7 eV too high on average, and Al₂O₃'s and HfO₂'s on silicon 0.9 to 2.3 eV too high. Nine of the alloy channels weren't compared, SiGe among them. The channel's gap, which the barrier for electrons subtracts, is unchecked, as are the density, the permittivity and the bonds.", "properties": {}}, "caveats": ["The potential feels no long-range field, and it sets where the ions near the interface end up, and so the interface's dipole. Melting eight pairs again in r²SCAN moved their mean barriers by up to 0.7 eV, and the standard errors leave that out.", "A stack has a gap if r²SCAN gives it over 0.3 eV at its one k-point. The others are averaged in, and the mean is unsound if they are the majority.", "By our own rule, a cell is partly crystallised if its cations' strongest Bragg peak is over half a perfect crystal's. Glassy ones have 0.15 to 0.4 of it, and some lie between.", "The hybrid's gaps of these glasses can miss those of real films by about 2 eV either way. Silica's is 9.9 eV against a measured 8.9 (Afanas'ev and Stesmans, 2000)."], "this_stack": {"electron_barrier_ev": null, "hole_barrier_ev": null, "r2scan_gap_at_one_k_point_ev": 0.264}, "mean_of_all_stacks": {"electron_barrier_ev": null, "hole_barrier_ev": null, "percent_with_a_gap": 0.0}, "partly_crystallised": false, "strongest_bragg_peak_of_the_cations": 0.256, "mean_atom_of_the_channel_faces": {"bonds_to_insulator_anions": 2.125, "bonds_to_insulator_cations": 0.0, "bonds_along_the_face": 0.0, "share_with_under_four_bonds": 0.0}, "largest_force_left_ev_angstrom": 0.191, "quench_ps": 14.4, "structure_from_learned_potential": {"lattice_angstrom": [[10.88, 0.0, 0.0], [0.0, 10.88, 0.0], [0.0, 0.0, 33.418]], "sites_fractional": [["Si", 0.9758, 0.9763, 0.4067], ["Si", 0.2602, 0.2685, 0.4031], ["Si", 0.0292, 0.5183, 0.4054], ["Si", 0.2304, 0.7256, 0.4047], ["Si", 0.5333, 0.0224, 0.4051], ["Si", 0.7277, 0.2363, 0.4071], ["Si", 0.468, 0.4715, 0.4056], ["Si", 0.7693, 0.7708, 0.4058], ["Si", 0.1256, 0.3774, 0.3628], ["Si", 0.3781, 0.1238, 0.3677], ["Si", 0.1223, 0.8725, 0.3669], ["Si", 0.3771, 0.6246, 0.366], ["Si", 0.6175, 0.3712, 0.3661], ["Si", 0.8745, 0.1279, 0.3681], ["Si", 0.632, 0.8784, 0.3645], ["Si", 0.8775, 0.6243, 0.3678], ["Si", 0.9981, 0.2492, 0.3257], ["Si", 0.2503, 0.9991, 0.3271], ["Si", 0.9988, 0.7482, 0.3254], ["Si", 0.2531, 0.5018, 0.3241], ["Si", 0.4969, 0.2477, 0.3247], ["Si", 0.7542, 0.0044, 0.3248], ["Si", 0.5021, 0.7518, 0.3261], ["Si", 0.7487, 0.4994, 0.3274], ["Si", 0.125, 0.125, 0.2849], ["Si", 0.375, 0.375, 0.2849], ["Si", 0.125, 0.625, 0.2849], ["Si", 0.375, 0.875, 0.2849], ["Si", 0.625, 0.125, 0.2849], ["Si", 0.875, 0.375, 0.2849], ["Si", 0.625, 0.625, 0.2849], ["Si", 0.875, 0.875, 0.2849], ["Si", 0.0, 0.0, 0.2442], ["Si", 0.25, 0.25, 0.2442], ["Si", 0.0, 0.5, 0.2442], ["Si", 0.25, 0.75, 0.2442], ["Si", 0.5, 0.0, 0.2442], ["Si", 0.75, 0.25, 0.2442], ["Si", 0.5, 0.5, 0.2442], ["Si", 0.75, 0.75, 0.2442], ["Si", 0.125, 0.375, 0.2035], ["Si", 0.375, 0.125, 0.2035], ["Si", 0.125, 0.875, 0.2035], ["Si", 0.375, 0.625, 0.2035], ["Si", 0.625, 0.375, 0.2035], ["Si", 0.875, 0.125, 0.2035], ["Si", 0.625, 0.875, 0.2035], ["Si", 0.875, 0.625, 0.2035], ["Si", 0.0, 0.25, 0.1628], ["Si", 0.25, 0.0, 0.1628], ["Si", 0.0, 0.75, 0.1628], ["Si", 0.25, 0.5, 0.1628], ["Si", 0.5, 0.25, 0.1628], ["Si", 0.75, 0.0, 0.1628], ["Si", 0.5, 0.75, 0.1628], ["Si", 0.75, 0.5, 0.1628], ["Si", 0.125, 0.125, 0.1221], ["Si", 0.375, 0.375, 0.1221], ["Si", 0.125, 0.625, 0.1221], ["Si", 0.375, 0.875, 0.1221], ["Si", 0.625, 0.125, 0.1221], ["Si", 0.875, 0.375, 0.1221], ["Si", 0.625, 0.625, 0.1221], ["Si", 0.875, 0.875, 0.1221], ["Si", 0.9969, 0.0048, 0.0805], ["Si", 0.2486, 0.2497, 0.0809], ["Si", 0.9991, 0.5016, 0.0826], ["Si", 0.2504, 0.753, 0.0784], ["Si", 0.5026, 0.9975, 0.0792], ["Si", 0.7494, 0.2459, 0.0811], ["Si", 0.4941, 0.5055, 0.0813], ["Si", 0.7519, 0.7517, 0.0822], ["Si", 0.1229, 0.3794, 0.0416], ["Si", 0.3704, 0.122, 0.0396], ["Si", 0.1194, 0.881, 0.039], ["Si", 0.3799, 0.6305, 0.0357], ["Si", 0.6159, 0.372, 0.0441], ["Si", 0.8677, 0.1209, 0.0381], ["Si", 0.6385, 0.8755, 0.0383], ["Si", 0.863, 0.6143, 0.0435], ["Si", 0.9653, 0.2879, 0.0034], ["Si", 0.2482, 0.0021, 0.9962], ["Si", 0.9881, 0.7405, 0.0052], ["Si", 0.2621, 0.4826, 0.9986], ["Si", 0.4673, 0.2765, 0.0021], ["Si", 0.7014, 0.0198, 0.9839], ["Si", 0.552, 0.7154, 0.9972], ["Si", 0.7372, 0.4827, 0.9995], ["O", 0.7011, 0.9011, 0.64], ["O", 0.2908, 0.4781, 0.6882], ["O", 0.099, 0.357, 0.7503], ["O", 0.8945, 0.7605, 0.8106], ["P", 0.8219, 0.2446, 0.8758], ["P", 0.1387, 0.6238, 0.9377], ["P", 0.7762, 0.6954, 0.8317], ["O", 0.831, 0.5905, 0.8562], ["O", 0.2507, 0.6181, 0.6311], ["O", 0.3532, 0.7202, 0.7147], ["P", 0.1002, 0.8887, 0.751], ["O", 0.0676, 0.6233, 0.8341], ["P", 0.018, 0.6913, 0.7991], ["P", 0.1863, 0.5377, 0.6623], ["P", 0.9262, 0.0805, 0.7682], ["O", 0.9223, 0.1042, 0.7222], ["O", 0.1369, 0.219, 0.6059], ["Ti", 0.6564, 0.6001, 0.4841], ["O", 0.972, 0.1993, 0.7901], ["O", 0.1852, 0.2284, 0.6808], ["P", 0.8012, 0.6918, 0.6236], ["O", 0.1044, 0.611, 0.6885], ["O", 0.1872, 0.2095, 0.442], ["P", 0.4109, 0.3993, 0.6807], ["P", 0.3583, 0.9, 0.4657], ["O", 0.3818, 0.8764, 0.5083], ["O", 0.4579, 0.4754, 0.8278], ["O", 0.1238, 0.4264, 0.6417], ["O", 0.3886, 0.2903, 0.7137], ["O", 0.646, 0.6043, 0.986], ["O", 0.6109, 0.4471, 0.5127], ["O", 0.172, 0.2724, 0.8164], ["O", 0.8987, 0.7274, 0.6552], ["P", 0.1545, 0.0951, 0.4687], ["O", 0.5533, 0.0079, 0.971], ["O", 0.8727, 0.8739, 0.4205], ["O", 0.9105, 0.3177, 0.5044], ["O", 0.9088, 0.1473, 0.8934], ["O", 0.0911, 0.6583, 0.9817], ["O", 0.6903, 0.2358, 0.9037], ["O", 0.1478, 0.1116, 0.5112], ["P", 0.4342, 0.433, 0.8684], ["O", 0.7805, 0.71, 0.7273], ["O", 0.9821, 0.4068, 0.8162], ["Ti", 0.9757, 0.4956, 0.8672], ["P", 0.6588, 0.2702, 0.9466], ["O", 0.7746, 0.2339, 0.8354], ["P", 0.2127, 0.762, 0.6152], ["O", 0.01, 0.2494, 0.9588], ["O", 0.8224, 0.017, 0.7854], ["O", 0.3768, 0.2967, 0.6464], ["O", 0.1138, 0.7964, 0.7875], ["O", 0.3511, 0.382, 0.415], ["P", 0.1983, 0.2926, 0.8621], ["O", 0.1633, 0.1765, 0.8846], ["O", 0.8308, 0.7137, 0.5818], ["O", 0.0895, 0.7618, 0.5987], ["O", 0.0396, 0.0359, 0.4473], ["O", 0.8839, 0.5148, 0.6948], ["O", 0.055, 0.0066, 0.772], ["Ti", 0.8363, 0.2018, 0.6868], ["P", 0.5624, 0.9016, 0.6207], ["O", 0.3615, 0.0738, 0.6808], ["O", 0.5157, 0.5063, 0.4522], ["O", 0.8872, 0.8211, 0.8963], ["O", 0.8716, 0.403, 0.9983], ["O", 0.2154, 0.4735, 0.5588], ["O", 0.221, 0.5102, 0.952], ["O", 0.9865, 0.4331, 0.4429], ["O", 0.4738, 0.8621, 0.652], ["O", 0.5099, 0.2744, 0.4695], ["O", 0.7375, 0.35, 0.6709], ["O", 0.2205, 0.9226, 0.7324], ["P", 0.463, 0.9157, 0.9475], ["O", 0.5541, 0.8468, 0.5802], ["O", 0.3505, 0.9054, 0.9775], ["P", 0.7862, 0.4223, 0.7066], ["O", 0.1901, 0.0867, 0.9621], ["O", 0.4765, 0.9437, 0.4438], ["O", 0.5197, 0.254, 0.9545], ["O", 0.2354, 0.8386, 0.6534], ["O", 0.34, 0.3097, 0.8659], ["P", 0.8883, 0.8839, 0.9345], ["O", 0.6395, 0.1188, 0.4198], ["Ti", 0.0584, 0.1263, 0.9272], ["O", 0.3796, 0.4198, 0.5097], ["Ti", 0.9458, 0.6743, 0.7063], ["O", 0.8111, 0.1154, 0.6304], ["O", 0.6848, 0.0925, 0.6887], ["O", 0.362, 0.3744, 0.9912], ["O", 0.1303, 0.623, 0.4198], ["O", 0.5208, 0.47, 0.676], ["O", 0.0083, 0.8361, 0.7216], ["P", 0.3247, 0.5249, 0.5406], ["O", 0.135, 0.4064, 0.8766], ["O", 0.3088, 0.7858, 0.4428], ["O", 0.4703, 0.8875, 0.7363], ["O", 0.5746, 0.0521, 0.6201], ["O", 0.5583, 0.6721, 0.7416], ["O", 0.6887, 0.6379, 0.6401], ["P", 0.5049, 0.3943, 0.4889], ["O", 0.6947, 0.4025, 0.955], ["P", 0.7004, 0.0496, 0.646], ["Ti", 0.3484, 0.8809, 0.6939], ["O", 0.4374, 0.9547, 0.907], ["O", 0.8919, 0.7961, 0.9723], ["O", 0.3923, 0.7326, 0.7917], ["O", 0.8765, 0.3709, 0.8888], ["O", 0.5824, 0.701, 0.5155], ["O", 0.6875, 0.4955, 0.7322], ["O", 0.2633, 0.0022, 0.4538], ["O", 0.992, 0.621, 0.761], ["O", 0.3183, 0.6441, 0.5142], ["O", 0.7827, 0.3286, 0.4409], ["P", 0.3255, 0.2034, 0.6804], ["O", 0.8338, 0.3167, 0.7325], ["O", 0.0248, 0.5726, 0.9161], ["O", 0.7678, 0.959, 0.945], ["O", 0.6912, 0.7054, 0.4405], ["O", 0.7199, 0.1759, 0.9757], ["O", 0.4354, 0.5702, 0.5673], ["P", 0.8744, 0.3979, 0.4719], ["O", 0.7221, 0.6133, 0.7933], ["O", 0.9963, 0.9734, 0.9418], ["O", 0.3203, 0.7855, 0.5862], ["O", 0.6816, 0.7781, 0.8453], ["O", 0.8152, 0.5251, 0.4792], ["O", 0.2094, 0.7205, 0.9183], ["P", 0.1007, 0.2781, 0.6427], ["P", 0.0541, 0.3198, 0.7895], ["P", 0.6896, 0.6306, 0.749], ["O", 0.9742, 0.2686, 0.6608], ["Ti", 0.4351, 0.7331, 0.5476], ["P", 0.4376, 0.7566, 0.7517], ["O", 0.5213, 0.7837, 0.9539]]}, "structure_after_r2scan": {"lattice_angstrom": [[10.88, 0.0, 0.0], [0.0, 10.88, 0.0], [0.0, 0.0, 33.418]], "sites_fractional": [["Si", 0.9745, 0.9752, 0.4072], ["Si", 0.2617, 0.2678, 0.4034], ["Si", 0.031, 0.5188, 0.4055], ["Si", 0.231, 0.724, 0.4042], ["Si", 0.5345, 0.0232, 0.4054], ["Si", 0.7287, 0.2349, 0.4074], ["Si", 0.4672, 0.4705, 0.4047], ["Si", 0.7706, 0.7705, 0.4059], ["Si", 0.1257, 0.3762, 0.3633], ["Si", 0.3791, 0.1239, 0.368], ["Si", 0.1222, 0.8727, 0.3675], ["Si", 0.3768, 0.6241, 0.3653], ["Si", 0.619, 0.3705, 0.3665], ["Si", 0.875, 0.1271, 0.3683], ["Si", 0.6318, 0.8775, 0.3651], ["Si", 0.8788, 0.6241, 0.3683], ["Si", 0.9981, 0.2488, 0.3256], ["Si", 0.2505, 0.9991, 0.3272], ["Si", 0.9992, 0.7482, 0.3255], ["Si", 0.2523, 0.5003, 0.3239], ["Si", 0.4976, 0.2479, 0.3248], ["Si", 0.7534, 0.0039, 0.3249], ["Si", 0.5024, 0.7522, 0.3258], ["Si", 0.7496, 0.4996, 0.3273], ["Si", 0.125, 0.125, 0.2849], ["Si", 0.375, 0.375, 0.2849], ["Si", 0.125, 0.625, 0.2849], ["Si", 0.375, 0.875, 0.2849], ["Si", 0.625, 0.125, 0.2849], ["Si", 0.875, 0.375, 0.2849], ["Si", 0.625, 0.625, 0.2849], ["Si", 0.875, 0.875, 0.2849], ["Si", 0.0, 0.0, 0.2442], ["Si", 0.25, 0.25, 0.2442], ["Si", 0.0, 0.5, 0.2442], ["Si", 0.25, 0.75, 0.2442], ["Si", 0.5, 0.0, 0.2442], ["Si", 0.75, 0.25, 0.2442], ["Si", 0.5, 0.5, 0.2442], ["Si", 0.75, 0.75, 0.2442], ["Si", 0.125, 0.375, 0.2035], ["Si", 0.375, 0.125, 0.2035], ["Si", 0.125, 0.875, 0.2035], ["Si", 0.375, 0.625, 0.2035], ["Si", 0.625, 0.375, 0.2035], ["Si", 0.875, 0.125, 0.2035], ["Si", 0.625, 0.875, 0.2035], ["Si", 0.875, 0.625, 0.2035], ["Si", 0.0, 0.25, 0.1628], ["Si", 0.25, 0.0, 0.1628], ["Si", 0.0, 0.75, 0.1628], ["Si", 0.25, 0.5, 0.1628], ["Si", 0.5, 0.25, 0.1628], ["Si", 0.75, 0.0, 0.1628], ["Si", 0.5, 0.75, 0.1628], ["Si", 0.75, 0.5, 0.1628], ["Si", 0.125, 0.125, 0.1221], ["Si", 0.375, 0.375, 0.1221], ["Si", 0.125, 0.625, 0.1221], ["Si", 0.375, 0.875, 0.1221], ["Si", 0.625, 0.125, 0.1221], ["Si", 0.875, 0.375, 0.1221], ["Si", 0.625, 0.625, 0.1221], ["Si", 0.875, 0.875, 0.1221], ["Si", 0.0014, 0.9962, 0.0802], ["Si", 0.2496, 0.2489, 0.081], ["Si", 0.9988, 0.5023, 0.083], ["Si", 0.2514, 0.7517, 0.0787], ["Si", 0.5017, 0.9979, 0.0787], ["Si", 0.7454, 0.2487, 0.0824], ["Si", 0.4948, 0.5038, 0.082], ["Si", 0.7489, 0.7563, 0.0821], ["Si", 0.1294, 0.3848, 0.0425], ["Si", 0.3676, 0.1188, 0.0391], ["Si", 0.1191, 0.8718, 0.0372], ["Si", 0.3829, 0.6297, 0.0365], ["Si", 0.6143, 0.3698, 0.0444], ["Si", 0.894, 0.1479, 0.0452], ["Si", 0.6366, 0.8791, 0.0363], ["Si", 0.8577, 0.6144, 0.0458], ["Si", 0.9773, 0.2997, 0.0019], ["Si", 0.2468, 0.9951, 0.9963], ["Si", 0.9821, 0.7314, 0.0064], ["Si", 0.2698, 0.4836, 0.999], ["Si", 0.4671, 0.2724, 0.0029], ["Si", 0.6776, 0.9998, 0.9767], ["Si", 0.552, 0.7087, 0.9976], ["Si", 0.7399, 0.4813, 0.0024], ["O", 0.6985, 0.9018, 0.6374], ["O", 0.2866, 0.4675, 0.6922], ["O", 0.0957, 0.3378, 0.7476], ["O", 0.9055, 0.7586, 0.8091], ["P", 0.8242, 0.2409, 0.8762], ["P", 0.1295, 0.6206, 0.9406], ["P", 0.7886, 0.6989, 0.8322], ["O", 0.8408, 0.5832, 0.8517], ["O", 0.2658, 0.602, 0.6321], ["O", 0.3506, 0.7119, 0.7159], ["P", 0.1009, 0.8824, 0.7475], ["O", 0.0763, 0.614, 0.8304], ["P", 0.0248, 0.684, 0.7959], ["P", 0.1921, 0.5233, 0.6615], ["P", 0.9174, 0.0723, 0.7621], ["O", 0.9222, 0.1019, 0.7165], ["O", 0.1227, 0.2131, 0.5991], ["Ti", 0.6587, 0.5989, 0.4834], ["O", 0.9606, 0.1867, 0.7871], ["O", 0.172, 0.2022, 0.6737], ["P", 0.7896, 0.6805, 0.6223], ["O", 0.1031, 0.598, 0.6847], ["O", 0.1912, 0.2083, 0.4427], ["P", 0.3978, 0.3756, 0.6933], ["P", 0.3588, 0.8983, 0.4646], ["O", 0.3791, 0.8729, 0.5076], ["O", 0.424, 0.3976, 0.7966], ["O", 0.137, 0.4113, 0.6397], ["O", 0.3472, 0.2609, 0.7199], ["O", 0.6477, 0.5986, 0.9864], ["O", 0.6086, 0.4476, 0.5124], ["O", 0.1634, 0.2482, 0.814], ["O", 0.8924, 0.7152, 0.6522], ["P", 0.1552, 0.0929, 0.4684], ["O", 0.5364, 0.9964, 0.9606], ["O", 0.8722, 0.8736, 0.4221], ["O", 0.9151, 0.3192, 0.5051], ["O", 0.9142, 0.145, 0.893], ["O", 0.0602, 0.6245, 0.9829], ["O", 0.6991, 0.2255, 0.9069], ["O", 0.1512, 0.1059, 0.5111], ["P", 0.4582, 0.3619, 0.8371], ["O", 0.7889, 0.7094, 0.7265], ["O", 0.9832, 0.3934, 0.8138], ["Ti", 0.9846, 0.4861, 0.8638], ["P", 0.6645, 0.2579, 0.9496], ["O", 0.7696, 0.2288, 0.8369], ["P", 0.2174, 0.7418, 0.6147], ["O", 0.0199, 0.2566, 0.9578], ["O", 0.8085, 0.0104, 0.7764], ["O", 0.3808, 0.2871, 0.6538], ["O", 0.1198, 0.7895, 0.7837], ["O", 0.3512, 0.3818, 0.4162], ["P", 0.1994, 0.2756, 0.8585], ["O", 0.1667, 0.1658, 0.8844], ["O", 0.8157, 0.697, 0.58], ["O", 0.0921, 0.7311, 0.6003], ["O", 0.0379, 0.0388, 0.4472], ["O", 0.8847, 0.5078, 0.6944], ["O", 0.0434, 0.9952, 0.7684], ["Ti", 0.8307, 0.203, 0.6825], ["P", 0.5586, 0.897, 0.619], ["O", 0.3557, 0.0583, 0.6785], ["O", 0.5176, 0.5059, 0.4514], ["O", 0.9247, 0.8309, 0.8991], ["O", 0.8783, 0.4084, 0.9989], ["O", 0.215, 0.4716, 0.5569], ["O", 0.2256, 0.5163, 0.9529], ["O", 0.9864, 0.4332, 0.4428], ["O", 0.4746, 0.8539, 0.6511], ["O", 0.5143, 0.2727, 0.4687], ["O", 0.7304, 0.3528, 0.6721], ["O", 0.2212, 0.9236, 0.7309], ["P", 0.4439, 0.8922, 0.9442], ["O", 0.552, 0.8428, 0.5786], ["O", 0.3455, 0.8928, 0.979], ["P", 0.7866, 0.419, 0.7081], ["O", 0.1917, 0.0792, 0.9613], ["O", 0.4781, 0.9478, 0.445], ["O", 0.5247, 0.244, 0.9565], ["O", 0.2357, 0.8208, 0.6532], ["O", 0.3435, 0.2868, 0.8597], ["P", 0.8923, 0.8865, 0.937], ["O", 0.6413, 0.1178, 0.4209], ["Ti", 0.0594, 0.1246, 0.928], ["O", 0.3784, 0.416, 0.5073], ["Ti", 0.9484, 0.6669, 0.7025], ["O", 0.801, 0.1183, 0.626], ["O", 0.6814, 0.0938, 0.6854], ["O", 0.3664, 0.3735, 0.9903], ["O", 0.1319, 0.6225, 0.4211], ["O", 0.5141, 0.4312, 0.7017], ["O", 0.0148, 0.8259, 0.7172], ["P", 0.3236, 0.5208, 0.5376], ["O", 0.1422, 0.3933, 0.8725], ["O", 0.3159, 0.7827, 0.4413], ["O", 0.4695, 0.8808, 0.7347], ["O", 0.565, 0.0482, 0.6187], ["O", 0.5652, 0.6707, 0.7362], ["O", 0.6772, 0.6356, 0.6415], ["P", 0.5061, 0.3936, 0.4874], ["O", 0.7016, 0.3881, 0.9589], ["P", 0.6935, 0.0496, 0.6425], ["Ti", 0.3476, 0.8713, 0.6924], ["O", 0.4041, 0.9142, 0.9037], ["O", 0.8884, 0.7966, 0.9744], ["O", 0.4128, 0.7228, 0.7916], ["O", 0.8799, 0.3678, 0.8879], ["O", 0.583, 0.7011, 0.5151], ["O", 0.7037, 0.4946, 0.7383], ["O", 0.2597, 0.9959, 0.4528], ["O", 0.9948, 0.6137, 0.7584], ["O", 0.317, 0.6402, 0.5116], ["O", 0.7841, 0.3246, 0.4421], ["P", 0.311, 0.1851, 0.6803], ["O", 0.8344, 0.3087, 0.7313], ["O", 0.0353, 0.5635, 0.912], ["O", 0.7568, 0.9396, 0.9406], ["O", 0.6912, 0.7038, 0.4404], ["O", 0.7179, 0.1519, 0.978], ["O", 0.4346, 0.5659, 0.5643], ["P", 0.8764, 0.3962, 0.4721], ["O", 0.7095, 0.6405, 0.7942], ["O", 0.9747, 0.9931, 0.9523], ["O", 0.3203, 0.7748, 0.5857], ["O", 0.7103, 0.7837, 0.8533], ["O", 0.8153, 0.5226, 0.4798], ["O", 0.1854, 0.7385, 0.9306], ["P", 0.0933, 0.2688, 0.6369], ["P", 0.0494, 0.3024, 0.7868], ["P", 0.6949, 0.6356, 0.7487], ["O", 0.9666, 0.2713, 0.6554], ["Ti", 0.4358, 0.7287, 0.5446], ["P", 0.4433, 0.7486, 0.7503], ["O", 0.5119, 0.7672, 0.9537]]}, "definitions": "The barrier for holes is the channel's valence edge less the insulator's, and that for electrons is the insulator's conduction edge less the channel's. By our own rule, the glass's valence edge passes over one filled level for every 20 anions, which in oxides usually puts it 0.2 to 0.7 eV under the highest, and with nitrogen can put it further. Its conduction edge passes over up to as many empty levels that are spread over fewer than ten atoms.", "notes_on_the_results": {"why_null": "Most of this design's stacks have no gap, so charge can cross their interfaces and pin the line-up. The mean barriers are left null, as are those of each stack with no gap."}, "run_times": ["r²SCAN and HSE06 on the channel's crystal in our DFT code (8 atoms): 26 s on 16 vCPUs (Intel Xeon).", "melt, quench and vibrations of the glass with PET-MAD, 6 runs (102 atoms): 965 to 1,821 s each on 4 vCPUs (AMD EPYC, Intel Xeon).", "r²SCAN relaxation of the glass in our DFT code, 6 runs (102 atoms): 288 to 1,166 s each on 16 vCPUs (AMD EPYC, Intel Xeon).", "levels of the glass in our DFT code, once with HSE06 and twice with dielectric-dependent PBE0, 6 runs (102 atoms): 188 to 646 s each on 16 vCPUs (AMD EPYC, Intel Xeon).", "melt and quench of the insulator on the channel with PET-MAD, 10 runs (223 atoms): 988 to 1,651 s each on 16 vCPUs (AMD EPYC).", "r²SCAN relaxation of the stack in our DFT code, 10 runs (223 atoms): 173 to 379 s each on 16 vCPUs (AMD EPYC, Intel Xeon)."]}